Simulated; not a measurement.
{"formula": "AgCuPO4", "space_group": "Pbca", "property": "effective masses", "method": {"name": "r²SCAN without spin–orbit coupling or phonons, as the bare bands' conductivity masses, averaged over each edge's carriers at 300 K", "program": "The DFT code and BoltzTraP2 26.3.1"}, "notes": ["A carrier's mass is the harmonic mean over directions.", "The distance to the next band is the least at one k-point, among the states within 0.1 eV of the edge.", "The moments are held in their order, which a real crystal may have lost at 300 K. Another order, even of nearly the same energy, can halve or double a heavy mass.", "Values are capped at 50 mₑ. A heavier mass is only rough, and the interpolation's noise can make it far too light.", "Coordinates of k are in the reciprocal axes of the conventional cell.", "The remaining notes are on the crystal's structure and ground state.", "r²SCAN binds monovalent Cu in oxides too weakly against divalent Cu and the metal, by about 0.1 eV for each Cu atom in our test against measurement. So it makes Cu₂O unstable against CuO and Cu, though the real one is stable.", "r²SCAN can choose the wrong magnetic order, or give one to a crystal that really has none."], "caution": "Some of these results are doubtful; see the notes after them.", "values": {"electron_mass_mₑ": 38, "electron_masses_by_direction_mₑ": {"along b": 18, "along a": "over 50", "along c": "over 50"}, "electron_density_of_states_mass_mₑ": 21, "effective_density_of_conduction_states_at_300_K_per_cm3": 2.4e+21, "conduction_bottom_at": "near k = (0, 0.33, 0)", "distance_to_the_next_conduction_band_of_its_spin_eV": 0.0, "hole_mass_mₑ": 6.4, "hole_masses_by_direction_mₑ": {"along b": 3.0, "along a": 8.1, "along c": "over 50"}, "hole_density_of_states_mass_mₑ": 9.2, "effective_density_of_valence_states_at_300_K_per_cm3": 7e+20, "valence_top_at": "near k = (0.37, 0, 0.5)", "distance_to_the_next_valence_band_of_its_spin_eV": 0.0}, "structure": {"cell": {"a": 5.631, "b": 7.568, "c": 15.859}, "sites": [["Ag", "8c", 0.1356, 0.1744, 0.2166], ["Cu", "8c", 0.1139, 0.6815, 0.5234], ["P", "8c", 0.0964, 0.5196, 0.8893], ["O", "8c", 0.0431, 0.6563, 0.1126], ["O", "8c", 0.0518, 0.1639, 0.5639], ["O", "8c", 0.139, 0.5797, 0.7988], ["O", "8c", 0.1658, 0.5035, 0.4377]], "relaxed_in": "r²SCAN", "starting_structure": "a measured one from the Crystallography Open Database"}, "ground_state": {"method": "r²SCAN", "program": "dft", "energy_above_hull_meV_per_atom": 6, "magnetic_order": "antiferromagnetic"}, "notes_on_the_results": {"notes": ["Electrons, whose edge lies at a point near k = (0, 0.33, 0): 17.7 mₑ along b, 61 along a and 160 along c, with a harmonic mean of 38.0. Their density-of-states mass, with all bands and valleys, is 20.9 mₑ. At the edge's own wavevector, the next band of its spin lies 0.04 eV higher. Among the states within 0.1 eV of the edge, that vertical distance falls to zero.", "Holes, whose edge lies at a point near k = (0.37, 0, 0.5): 2.97 mₑ along b, 8.14 along a and 150 along c, with a harmonic mean of 6.43. Their density-of-states mass, with all bands and valleys, is 9.18 mₑ. At the edge's own wavevector, the next band of its spin lies 0.07 eV lower. Among the states within 0.1 eV of the edge, that vertical distance falls to zero.", "HSE06 puts the valence top at Γ, so the holes' masses may differ from these.", "The gap of these bands, 1.23 eV, is well under HSE06's, 3.16, but HSE06 can overstate the gaps of such compounds, so either may be the nearer.", "The remaining notes are on the crystal's structure and ground state.", "Without a U, the gap in r²SCAN of a compound with moments on an open d shell can be several times too narrow."], "on_the_method": {"known_error": "We have no test on magnets or on bands as narrow as its electrons' and holes', whose masses depend strongly on the functional, and whose real carriers often hop as small polarons."}}, "run_times": {"this_property": ["r²SCAN single point with band energies, 8 runs (56 atoms, 60 k-points, spin-polarised): from 56 s (bands at 1 k-point) to 7.0 min (bands at 160 k-points) on 16 vCPUs (AMD EPYC), summing to 40 min.", "BoltzTraP2, band interpolation and Boltzmann transport (56 atoms, 34 bands, 249 irreducible k-points): 6 s on 4 vCPUs (AMD EPYC).", "Together these used 11 vCPU-hours."]}}